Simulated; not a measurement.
{"formula": "La2Co2Zn15", "space_group": "R-3m", "property": "magnetic ground state among collinear orders", "method": {"name": "r²SCAN", "program": "dft", "known_error": "On metals of V to Ni other than oxides and halides in our tests, it told rightly whether a magnet has a net moment or is an antiferromagnet in 82 of 96, made strong magnets' net moments 14% too large on average, and gave moments to 13 of 22 that have no magnetic order. Its competing phases and elements may have used any of our builds. Put on one zero, their energies agreed within 0.13 meV per atom in nine of ten, but about one magnetic run in fifty ended in another state."}, "notes": ["The moments are spins alone, and a site's is that within a sphere whose radius is about 0.4 of its atom's shortest bond.", "r²SCAN puts the magnetic metals Cr, Fe and Co too low in energy beside many of their compounds, so one that has been made can seem unstable, most of all where that element is among its competing phases.", "Plain r²SCAN's moments in the antiferromagnetic metals that we tested were about right where the measured ones are large, but 1 to 2 μB too high where those are about 2 μB or less. Plain r²SCAN also gives moments, small or large, to many metals that have no magnetic order."], "caution": "Some of these results are doubtful; see the notes after them.", "values": {"magnetic_order": "antiferromagnetic", "kind_of_order_is_decided_in_this_method": true, "net_moment_μB_per_formula_unit": 0.0, "site_moments_μB": {"La": [0.03, -0.03], "Co": [1.71, -1.71]}, "list_of_orders": [{"order": "the ground state's order (spins opposed in none of the Co–Co pairs at 2.41 Å and 1/3 at 5.52 Å)", "energy_meV_per_magnetic_atom": -4.5}, {"order": "spins opposed in none of the Co–Co pairs at 2.41 Å and 2/3 at 5.52 Å", "energy_meV_per_magnetic_atom": -1.9}, {"order": "parallel spins", "energy_meV_per_magnetic_atom": 0}, {"order": "spins opposed in none of the Co–Co pairs at 2.41 Å and all at 5.52 Å", "energy_meV_per_magnetic_atom": 3.6}, {"order": "spins opposed in all of the Co–Co pairs at 2.41 Å and none at 5.52 Å", "energy_meV_per_magnetic_atom": 79}]}, "structure": {"cell": {"a": 8.95, "c": 13.067}, "sites": [["La", "6c", 0, 0, 0.3361], ["Co", "6c", 0, 0, 0.093], ["Zn", "9d", 0.5, 0, 0.5], ["Zn", "18f", 0.2787, 0, 0], ["Zn", "18h", 0.1648, 0.8352, 0.1792]], "relaxed_in": "r²SCAN", "starting_structure": "a calculated one from the Alexandria database"}, "ground_state": {"method": "r²SCAN", "program": "dft", "energy_above_hull_meV_per_atom": 52}, "notes_on_the_results": {"notes": ["By their coarse meshes of k-points, the list's energies can be several meV off.", "Spins are parallel out to 2.43 Å, and opposed in 1/3 of the Co–Co pairs at 5.51 Å and in 1/3 at 6.76 Å. The spins form (101) layers 1.2 to 5.4 Å apart, two up and two down.", "This is the lowest state found from ten collinear starts. The list's distances and energies, per Co, are from rougher runs with fewer k-points, on the structure relaxed from parallel spins. With the two compared states relaxed and with the full k-points, this state lies 8.1 meV per Co below parallel spins. The list leaves out further states, from +43 up."]}}